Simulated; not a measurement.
{"formula": "ZnMnSiO5", "space_group": "P-1", "property": "magnetic ground state among collinear orders", "method": {"name": "r²SCAN+U (U = 1.7 eV on Mn)", "program": "dft", "known_error": "On oxides and halides with a U in our tests, it told rightly whether a magnet has a net moment or is an antiferromagnet in 158 of 184, missed measured ordered moments by 0.3 μB on average, and gave an order to 10 of 11 that really have none. Its competing phases and elements may have used any of our builds. Put on one zero, their energies agreed within 0.13 meV per atom in nine of ten, but about one magnetic run in fifty ended in another state."}, "notes": ["The moments are spins alone, and a site's is that within a sphere whose radius is about 0.4 of its atom's shortest bond.", "A label such as Mn1 counts that element's sites, in the structure's order.", "In our tests on oxides, the gap in r²SCAN with a U missed measured ones by 0.5 eV on average, and was about as often too wide as too narrow."], "caution": "Some of these results are doubtful; see the notes after them.", "structure": {"cell": {"a": 5.119, "b": 5.305, "c": 6.939, "alpha": 106.25, "beta": 106.08, "gamma": 102.44}, "sites": [["Zn", "2i", 0.2966, 0.6704, 0.2685], ["Mn", "1a", 0, 0, 0], ["Mn", "1b", 0, 0, 0.5], ["Si", "2i", 0.3161, 0.6623, 0.7622], ["O", "2i", 0.1167, 0.9537, 0.2636], ["O", "2i", 0.0669, 0.6583, 0.8691], ["O", "2i", 0.2504, 0.7984, 0.5773], ["O", "2i", 0.3153, 0.3434, 0.6496], ["O", "2i", 0.3719, 0.2036, 0.0523]], "relaxed_in": "r²SCAN+U (U = 1.7 eV on Mn)", "starting_structure": "a calculated one from the Alexandria database"}, "values": {"magnetic_order": "antiferromagnetic", "kind_of_order_is_decided_in_this_method": true, "net_moment_μB_per_formula_unit": 0.0, "site_moments_μB": {"Mn1": [2.52, -2.52], "Mn2": [2.57, -2.57]}, "list_of_orders": [{"order": "the ground state's order (spins opposed in all of the Mn1–Mn2 pairs at 3.47 Å, none of the Mn1–Mn1 pairs at 5.12 Å and all at 5.31 Å)", "energy_meV_per_magnetic_atom": -0.9}, {"order": "parallel spins", "energy_meV_per_magnetic_atom": 0}, {"order": "spins opposed in none of the Mn1–Mn2 pairs at 3.47 Å, all of the Mn1–Mn1 pairs at 5.12 Å and all at 5.31 Å", "energy_meV_per_magnetic_atom": 0.2}]}, "ground_state": {"method": "r²SCAN+U", "program": "dft", "energy_above_hull_meV_per_atom": 76}, "notes_on_the_results": {"notes": ["By their coarse meshes of k-points, the list's energies can be several meV off.", "The crystal's relaxation moved far from the starting structure.", "Spins are opposed in all of the Mn1–Mn2 pairs at 3.47 Å. The spins form alternating (0 1 −2) layers, 3.2 Å apart.", "This is the lowest state found from 19 collinear starts. The list's distances and energies, per Mn, are from rougher runs with fewer k-points, on the structure relaxed from parallel spins. With the two compared states relaxed and with the full k-points, this state lies 2.3 meV per Mn below parallel spins. The list leaves out further states, from +1.0 up."]}}